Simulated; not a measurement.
{"material": "Hf0.5Zr0.5O2 with In on 6.25% of the cation sites and Ta on 6.25% of the cation sites, stress-free", "series": ["Hf0.5Zr0.5O2 with 2 X on cation sites and 2 Ta on cation sites, in a cell of 32 formula units, stress-free: the element X changes", "Hf0.5Zr0.5O2 with n In on cation sites and n Ta on cation sites, in a cell of 32 formula units, stress-free: the number n changes", "Fluorite oxides with 2 In on cation sites and 2 Ta on cation sites, in a cell of 32 formula units, stress-free: the host changes"], "method": "Plane-wave PAW DFT in our DFT code, with static nuclei, in a neutral periodic cell of 32 formula units, Hf14Zr14In2Ta2O64. Structures were searched with the learned potential PET-MAD, which also proposed the steps, and relaxed on r²SCAN+rVV10's forces at the k-point (¼, ¼, ¼). Values in r²SCAN, PBEsol and LDA are each relaxed again in that functional, on its own lattice, and HSE06's are single points on the r²SCAN+rVV10 structures. Energies, gaps and charges are taken on four k-points that include Γ, after a search for lower electronic states, which also tries spin in the main method, and in the others if the gap is narrow. A gap is between the last filled and the first empty level there, a defect's included. The smooth cutoff is centred at 570 eV, or 510 eV in HSE06. The cell's edges are free and its angles held, but for the monoclinic phase's own. The polar phase's long axis is a, its polar and spacer layers alternate along b, and its polar axis is c. Space groups are those of the pure oxides. Each phase was tested for a plateau by relaxing its atoms further, towards 0.001 eV/Å, and then its cell if they moved, and any fall of over 0.5 meV per formula unit was kept. The cations are in one fixed quasi-random arrangement. Coordinations are Hoppe's effective ones, with their weighted bond lengths. The search for the tetragonal phase leans against forms in which Hf and Zr lose their eighth bond, and of two searches for a sevenfold phase, one that keeps it whole is preferred to one that half collapses. Two cells' levels are lined up by the mean electrostatic potential at their O atoms. There is no vibrational, surface or interface energy.", "known_errors": ["The checks against measurements give mean differences, for r²SCAN+rVV10 unless another method is named. Our marks were set beforehand. A value's is in brackets, and changes between compositions or stresses have to be within 50% of their size, with 80% going the right way.", "The polar phase's lattice constants, against measured ones of HfO2 with Ce, Y or Zr and of ZrO2: 0.6% off on 16 values (mark 1%). This met our marks.", "The HSE06 gap, against a film of Hf0.5Zr0.5O2: 6% too high on 1 value (mark 10%). This met our marks.", "The tetragonal phase's energy over the monoclinic's at 0 K, against the heats of that change in hot HfO2 and ZrO2: 28% too high on 2 values (mark 30%); the change is 98% off. This missed our marks.", "Whether the dopants with which one lab found a high remanent polarisation (Y, La, Sr, Ba, Nd, Sm and Er) favour polar over monoclinic HfO2, at 6.25%, more than those with a low one (Al, Ga, In, Mg, Co and Ni): 42 of 42 pairs go the right way. This met our marks. The order within either group wasn't tested.", "Which way HfO2's phases move with more Y, Sr, Ba, Mg or Ce, against experiment: 5 of 6 go the right way. This met our marks. The wrong one is Mg's.", "Other dopants weren't checked, nor the effects of vacancies or strain.", "VASP's r²SCAN+rVV10 differs by 6% on 23 energies (of 36 meV per formula unit on average).", "In undoped crystals, on 33 energies (of 47 meV per formula unit on average), the differences from the RPA are 6% for r²SCAN+rVV10, 33% for r²SCAN, 13% for PBEsol, 35% for LDA and 50% for HSE06.", "A doped cell's stress-free phases are searched twice, the second time harder. So a lower form may remain.", "Another quasi-random arrangement of the dopants changed 84 energies between phases by 24% on average, and 28 meV per formula unit at most."], "energy_over_the_polar_phase_meV_per_formula_unit": {"monoclinic (P2₁/c)": {"r²SCAN+rVV10": -32.2, "r²SCAN": -48.8, "PBEsol": -49.1, "LDA": -36.9, "HSE06": -59.0, "methods_agree_on_the_sign": "yes"}, "antipolar orthorhombic (Pbca)": {"r²SCAN+rVV10": -15.2, "r²SCAN": -10.8, "PBEsol": -12.2, "LDA": -14.4, "HSE06": -8.0, "methods_agree_on_the_sign": "yes"}, "tetragonal (P4₂/nmc)": {"r²SCAN+rVV10": 52.9, "r²SCAN": 52.8, "PBEsol": 49.5, "LDA": 43.7, "HSE06": 51.1, "methods_agree_on_the_sign": "yes"}, "non-polar orthorhombic (Pbcn)": {"r²SCAN+rVV10": 66.9, "r²SCAN": 25.1, "PBEsol": 64.7, "LDA": 121.4, "HSE06": -2.8, "methods_agree_on_the_sign": "no"}}, "lowest_of_these": {"r²SCAN+rVV10": "monoclinic", "r²SCAN": "monoclinic", "PBEsol": "monoclinic", "LDA": "monoclinic", "HSE06": "monoclinic"}, "r²SCAN+rVV10_over_the_polar_phase_in_two_other_quasi_random_arrangements_searched_once_meV_per_formula_unit": [{"monoclinic": -36.4, "antipolar": -17.4, "Pbcn": 58.2}, {"monoclinic": -33.5, "antipolar": -17.0, "tetragonal": 54.6, "Pbcn": 63.3}], "changes": {"from": "Hf0.5Zr0.5O2, stress-free", "the monoclinic (P2₁/c) phase's energy over the polar phase's, in meV per formula unit": {"r²SCAN+rVV10": 6.7, "r²SCAN": 6.9, "PBEsol": 7.3, "LDA": 7.3, "HSE06": 6.6, "methods_agree_on_the_sign": "yes"}, "the antipolar orthorhombic (Pbca) phase's energy over the polar phase's, in meV per formula unit": {"r²SCAN+rVV10": 1.6, "r²SCAN": 2.2, "PBEsol": 1.8, "LDA": 1.5, "HSE06": 2.5, "methods_agree_on_the_sign": "too close to tell"}, "the tetragonal (P4₂/nmc) phase's energy over the polar phase's, in meV per formula unit": {"r²SCAN+rVV10": -1.0, "r²SCAN": -3.6, "PBEsol": -1.0, "LDA": 4.5, "HSE06": -3.1, "methods_agree_on_the_sign": "no"}, "the non-polar orthorhombic (Pbcn) phase's energy over the polar phase's, in meV per formula unit": {"r²SCAN+rVV10": -21.4, "r²SCAN": -21.4, "PBEsol": -20.8, "LDA": -22.2, "HSE06": -22.3, "methods_agree_on_the_sign": "yes"}, "the polar phase's gap, in eV": {"r²SCAN+rVV10": -0.37, "r²SCAN": -0.37, "PBEsol": -0.33, "LDA": -0.35, "HSE06": -0.37, "methods_agree_on_the_sign": "yes"}, "the polar phase's last filled and first empty levels, in eV": {"HSE06": [0.04, -0.33]}}, "phases": {"polar orthorhombic (Pca2₁)": {"search": "PET-MAD relaxed 51 starts, of which 51 kept this phase, and r²SCAN+rVV10 refined 2.", "r²SCAN+rVV10": {"a_b_c_A": [5.25, 5.033, 5.062], "volume_per_cation_site_A3": 33.44, "by_element": {"In": {"coordination": 6.5, "bond_A": 2.192, "bader_charge_e": 2.03}, "Hf": {"coordination": 6.7, "bond_A": 2.131, "bader_charge_e": 2.73}, "Zr": {"coordination": 6.7, "bond_A": 2.145, "bader_charge_e": 2.69}, "Ta": {"coordination": 6.6, "bond_A": 2.045, "bader_charge_e": 3.04}, "O": {"coordination": 3.4, "bond_A": 2.132, "bader_charge_e": -1.34}}, "mean_anion_shifts_from_fluorite_A": {"tetragonal_along_a": 0.357, "polar_along_c": 0.285, "antipolar_along_c": 0.286}, "rms_shift_from_the_pure_phase_A": 0.06}, "r²SCAN": {"a_b_c_A": [5.268, 5.044, 5.078]}, "PBEsol": {"a_b_c_A": [5.244, 5.029, 5.057]}, "LDA": {"a_b_c_A": [5.198, 4.992, 5.015]}, "gap_eV": {"r²SCAN+rVV10": 4.21, "r²SCAN": 4.21, "PBEsol": 3.7, "LDA": 3.7, "HSE06": 5.35}}, "monoclinic (P2₁/c)": {"search": "PET-MAD relaxed 51 starts, of which 51 kept this phase, and r²SCAN+rVV10 refined 2.", "r²SCAN+rVV10": {"a_b_c_A": [5.271, 5.105, 5.201], "angles_deg": [90.0, 90.0, 99.1], "volume_per_cation_site_A3": 34.55, "by_element": {"In": {"coordination": 6.5, "bond_A": 2.188, "bader_charge_e": 2.04}, "Hf": {"coordination": 6.7, "bond_A": 2.127, "bader_charge_e": 2.72}, "Zr": {"coordination": 6.7, "bond_A": 2.139, "bader_charge_e": 2.69}, "Ta": {"coordination": 6.6, "bond_A": 2.045, "bader_charge_e": 3.04}, "O": {"coordination": 3.4, "bond_A": 2.129, "bader_charge_e": -1.34}}}, "r²SCAN": {"a_b_c_A": [5.311, 5.13, 5.195], "angles_deg": [90.0, 90.0, 99.3]}, "PBEsol": {"a_b_c_A": [5.281, 5.109, 5.189], "angles_deg": [90.0, 90.0, 99.4]}, "LDA": {"a_b_c_A": [5.223, 5.063, 5.158], "angles_deg": [90.0, 90.0, 99.3]}, "gap_eV": {"r²SCAN+rVV10": 4.04, "r²SCAN": 4.02, "PBEsol": 3.49, "LDA": 3.5, "HSE06": 5.13}, "last_filled_and_first_empty_levels'_shifts_from_the_polar_phase_eV": {"HSE06": [0.02, -0.2]}}, "antipolar orthorhombic (Pbca)": {"search": "PET-MAD relaxed 51 starts, of which 51 kept this phase, and r²SCAN+rVV10 refined 2.", "r²SCAN+rVV10": {"a_b_c_A": [5.233, 5.007, 5.064], "volume_per_cation_site_A3": 33.17, "by_element": {"In": {"coordination": 6.8, "bond_A": 2.204, "bader_charge_e": 2.04}, "Hf": {"coordination": 6.8, "bond_A": 2.134, "bader_charge_e": 2.73}, "Zr": {"coordination": 6.8, "bond_A": 2.146, "bader_charge_e": 2.69}, "Ta": {"coordination": 6.8, "bond_A": 2.051, "bader_charge_e": 3.04}, "O": {"coordination": 3.4, "bond_A": 2.134, "bader_charge_e": -1.34}}}, "r²SCAN": {"a_b_c_A": [5.243, 5.021, 5.079]}, "PBEsol": {"a_b_c_A": [5.228, 5.003, 5.059]}, "LDA": {"a_b_c_A": [5.189, 4.964, 5.016]}, "gap_eV": {"r²SCAN+rVV10": 4.23, "r²SCAN": 4.21, "PBEsol": 3.7, "LDA": 3.71, "HSE06": 5.35}, "last_filled_and_first_empty_levels'_shifts_from_the_polar_phase_eV": {"HSE06": [-0.11, -0.11]}}, "tetragonal (P4₂/nmc)": {"search": "PET-MAD relaxed 51 starts, of which 51 kept this phase, and r²SCAN+rVV10 refined 2.", "r²SCAN+rVV10": {"a_b_c_A": [5.207, 5.07, 5.064], "volume_per_cation_site_A3": 33.42, "by_element": {"In": {"coordination": 5.8, "bond_A": 2.167, "bader_charge_e": 2.02}, "Hf": {"coordination": 6.4, "bond_A": 2.129, "bader_charge_e": 2.74}, "Zr": {"coordination": 6.5, "bond_A": 2.146, "bader_charge_e": 2.7}, "Ta": {"coordination": 5.9, "bond_A": 2.012, "bader_charge_e": 3.04}, "O": {"coordination": 3.2, "bond_A": 2.129, "bader_charge_e": -1.35}}, "rms_shift_from_the_pure_phase_A": 0.15, "share_of_Hf_and_Zr_with_eight_bonds_of_those_that_vacancies_allow": 0.93}, "r²SCAN": {"a_b_c_A": [5.231, 5.081, 5.076]}, "PBEsol": {"a_b_c_A": [5.195, 5.065, 5.06]}, "LDA": {"a_b_c_A": [5.132, 5.024, 5.02]}, "gap_eV": {"r²SCAN+rVV10": 4.31, "r²SCAN": 4.33, "PBEsol": 3.78, "LDA": 3.75, "HSE06": 5.45}, "last_filled_and_first_empty_levels'_shifts_from_the_polar_phase_eV": {"HSE06": [-0.13, -0.03]}}, "non-polar orthorhombic (Pbcn)": {"search": "PET-MAD relaxed 51 starts, of which 51 kept this phase, and r²SCAN+rVV10 refined 2.", "r²SCAN+rVV10": {"a_b_c_A": [5.705, 4.934, 5.205], "volume_per_cation_site_A3": 36.62, "by_element": {"In": {"coordination": 5.9, "bond_A": 2.15, "bader_charge_e": 2.04}, "Hf": {"coordination": 5.8, "bond_A": 2.079, "bader_charge_e": 2.73}, "Zr": {"coordination": 5.8, "bond_A": 2.095, "bader_charge_e": 2.71}, "Ta": {"coordination": 5.7, "bond_A": 1.986, "bader_charge_e": 3.05}, "O": {"coordination": 2.9, "bond_A": 2.082, "bader_charge_e": -1.35}}}, "r²SCAN": {"a_b_c_A": [5.741, 4.932, 5.226]}, "PBEsol": {"a_b_c_A": [5.709, 4.931, 5.199]}, "LDA": {"a_b_c_A": [5.595, 4.93, 5.132]}, "gap_eV": {"r²SCAN+rVV10": 4.67, "r²SCAN": 4.67, "PBEsol": 4.15, "LDA": 4.16, "HSE06": 5.8}, "last_filled_and_first_empty_levels'_shifts_from_the_polar_phase_eV": {"HSE06": [-0.33, 0.12]}}}, "r²SCAN+rVV10_structure_of_the_polar_phase": {"cell_A": [[10.499, 0.0, 0.0], [0.0, 10.066, 0.0], [0.0, 0.0, 10.125]], "fractional_positions": {"In": "0.0158 0.0065 0.0035; 0.5182 0.5028 0.5036", "Hf": "0.0174 0.0095 0.4987; 0.9846 0.2389 0.7493; 0.0147 0.5087 0.5003; 0.9827 0.7425 0.2530; 0.2671 0.2420 0.4985; 0.2652 0.7413 0.5003; 0.4858 0.2442 0.2530; 0.4838 0.2399 0.7510; 0.5166 0.5084 0.9988; 0.4845 0.7390 0.2498; 0.7358 0.0101 0.7530; 0.7663 0.2420 0.0004; 0.7671 0.2403 0.5010; 0.7672 0.7442 0.0008", "Zr": "0.9848 0.2412 0.2499; 0.0136 0.5092 0.9997; 0.9823 0.7438 0.7510; 0.2350 0.0088 0.2486; 0.2329 0.0097 0.7493; 0.2639 0.2409 0.9972; 0.2339 0.5071 0.7493; 0.2667 0.7429 0.9966; 0.5152 0.0090 0.0015; 0.5145 0.0085 0.4971; 0.7353 0.0101 0.2484; 0.7330 0.5094 0.2502; 0.7342 0.5072 0.7501; 0.7642 0.7418 0.4998", "Ta": "0.2329 0.5107 0.2493; 0.4849 0.7395 0.7469", "O": "0.1352 0.1501 0.1287; 0.1187 0.1454 0.3766; 0.1325 0.1455 0.6236; 0.1208 0.1495 0.8719; 0.0693 0.4174 0.1879; 0.1866 0.4139 0.4233; 0.0666 0.4092 0.6784; 0.1851 0.4138 0.9326; 0.1403 0.6417 0.1298; 0.1153 0.6430 0.3742; 0.1350 0.6430 0.6237; 0.1157 0.6441 0.8761; 0.0698 0.9075 0.1907; 0.1864 0.9109 0.4344; 0.0681 0.9092 0.6772; 0.1880 0.9089 0.9270; 0.3842 0.1145 0.1263; 0.3674 0.1043 0.3752; 0.3829 0.1045 0.6249; 0.3680 0.1048 0.8754; 0.3127 0.3518 0.1868; 0.4318 0.3338 0.4301; 0.3165 0.3394 0.6787; 0.4324 0.3412 0.9306; 0.3809 0.6004 0.1254; 0.3541 0.6089 0.3668; 0.3877 0.6118 0.6251; 0.3703 0.6084 0.8707; 0.3225 0.8434 0.1726; 0.4337 0.8372 0.4297; 0.3213 0.8346 0.6849; 0.4392 0.8371 0.9210; 0.6334 0.1470 0.1256; 0.6169 0.1452 0.3748; 0.6334 0.1402 0.6263; 0.6150 0.1463 0.8764; 0.5648 0.4105 0.1786; 0.6885 0.4061 0.4271; 0.5683 0.4076 0.6920; 0.6851 0.4147 0.9356; 0.6309 0.6460 0.1229; 0.6172 0.6476 0.3739; 0.6298 0.6519 0.6321; 0.6115 0.6506 0.8730; 0.5658 0.9104 0.1830; 0.6841 0.9130 0.4344; 0.5623 0.9020 0.6874; 0.6855 0.9144 0.9345; 0.8806 0.1081 0.1248; 0.8682 0.1062 0.3754; 0.8848 0.1031 0.6245; 0.8615 0.1126 0.8706; 0.8198 0.3429 0.1782; 0.9362 0.3385 0.4334; 0.8170 0.3385 0.6798; 0.9355 0.3407 0.9299; 0.8851 0.6091 0.1255; 0.8676 0.6048 0.3762; 0.8828 0.6051 0.6250; 0.8636 0.6056 0.8765; 0.8157 0.8388 0.1822; 0.9338 0.8398 0.4316; 0.8145 0.8416 0.6816; 0.9309 0.8362 0.9289"}}, "run_times": ["one phase's search with PET-MAD, and its r²SCAN+rVV10 relaxations in our DFT code, 20 runs (96 atoms): 93 to 808 s each on 8 vCPUs (AMD EPYC).", "tighter r²SCAN+rVV10 relaxations of the phases in our DFT code, 14 runs (96 atoms): 107 to 153 s each on 8 vCPUs (Intel Xeon).", "r²SCAN+rVV10 single points in our DFT code, with a search for lower electronic states and Bader charges (96 atoms): 889 s on 16 vCPUs (AMD EPYC).", "the phases, bands and saddle relaxed again in r²SCAN, in our DFT code, with steps from PET-MAD (96 atoms): 1,333 s on 8 vCPUs (AMD EPYC).", "tighter r²SCAN relaxations of the phases in our DFT code (96 atoms): 523 s on 8 vCPUs (Intel Xeon).", "r²SCAN single points in our DFT code, with a search for lower electronic states (96 atoms): 450 s on 16 vCPUs (Intel Xeon 6975P-C).", "the phases, bands and saddle relaxed again in PBEsol, in our DFT code, with steps from PET-MAD (96 atoms): 1,078 s on 8 vCPUs (AMD EPYC).", "tighter PBEsol relaxations of the phases in our DFT code (96 atoms): 382 s on 8 vCPUs (Intel Xeon).", "PBEsol single points in our DFT code, with a search for lower electronic states (96 atoms): 131 s on 16 vCPUs (Intel Xeon 6975P-C).", "the phases, bands and saddle relaxed again in LDA, in our DFT code, with steps from PET-MAD (96 atoms): 1,224 s on 8 vCPUs (AMD EPYC).", "tighter LDA relaxations of the phases in our DFT code (96 atoms): 336 s on 8 vCPUs (Intel Xeon).", "LDA single points in our DFT code, with a search for lower electronic states (96 atoms): 121 s on 16 vCPUs (Intel Xeon 6975P-C).", "HSE06 single points in our DFT code, with a search for lower electronic states (96 atoms): 3,696 s on 16 vCPUs (AMD EPYC).", "r²SCAN+rVV10 single points in our DFT code, with a search for lower electronic states, 3 runs (96 atoms): 122 to 369 s each on 16 vCPUs (AMD EPYC, Intel Xeon).", "HSE06 single points in our DFT code, with a search for lower electronic states (96 atoms): 80 s on one H100."]}